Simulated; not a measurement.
{"formula": "La2Ir4BiSb3", "space_group": "P-4m2", "property": "Mössbauer parameters", "of": {"nucleus": "193Ir"}, "method": {"name": "r²SCAN", "program": "dft", "known_error": "These runs use the DFT code's usual PAW data, as the ground state did."}, "notes": ["The hyperfine field rests on the calculated magnetic order, leaves out its orbital and dipolar parts, which can be as large, and isn't given as a value. It has hardly been tested at this nucleus, and may be several times off.", "Spin–orbit coupling is left out, which can move the gradients at and beside Ir, Bi and Sb. In our tests it moved some heavy elements' by next to nothing, and Bi's in Bi₂Se₃ by over half.", "The gradients are those of the magnetic state, whose order, uneven filling of the orbitals or slight distortion can give a site a gradient or an asymmetry that the structure's symmetry forbids.", "The remaining notes are on the crystal's structure and ground state.", "The magnetic orders were compared without spin–orbit coupling, which is strong on Ir, and can change which is lowest.", "r²SCAN can give a metal moments that are too large, or that the real one lacks, and can choose the wrong order."], "caution": "The crystal's structure or ground state is in some doubt; see the notes after the results.", "structure": {"cell": {"a": 4.584, "c": 10.646}, "sites": [["La", "2g", 0, 0.5, 0.2411], ["Ir", "1a", 0, 0, 0], ["Ir", "1b", 0.5, 0.5, 0], ["Ir", "2g", 0, 0.5, 0.6302], ["Bi", "1c", 0.5, 0.5, 0.5], ["Sb", "1d", 0, 0, 0.5], ["Sb", "2g", 0, 0.5, 0.8711]], "relaxed_in": "r²SCAN", "starting_structure": "a calculated one from the Alexandria database"}, "values": {"sites": {"Ir1": {"isomer_shift_mm_per_s": -1.11, "quadrupole_splitting_mm_per_s": -2.15, "Vzz_1e21_V_per_m2": -14.0, "asymmetry": 0, "Vzz_axis": "along c", "contact_hyperfine_field_T": null}, "Ir2": {"isomer_shift_mm_per_s": -1.1, "quadrupole_splitting_mm_per_s": -2.35, "Vzz_1e21_V_per_m2": -15.3, "asymmetry": 0, "Vzz_axis": "along c", "contact_hyperfine_field_T": null}, "Ir3": {"isomer_shift_mm_per_s": -0.22, "quadrupole_splitting_mm_per_s": -1.0, "Vzz_1e21_V_per_m2": -5.99, "asymmetry": 0.74, "Vzz_axis": "along c (towards a neighbouring Sb)", "contact_hyperfine_field_T": null}}, "mean_isomer_shift_mm_per_s": -0.66}, "ground_state": {"method": "r²SCAN", "program": "dft", "energy_above_hull_meV_per_atom": 74, "magnetic_order": "ferromagnetic", "kind_of_order_is_decided_in_this_method": false}, "notes_on_the_results": {"notes": ["The parameters are for atoms at rest. Velocities are for the γ ray of 73 keV. The splitting has the sign of eQVzz, for the ground level's tabulated quadrupole moment Q of +751 mb (Stone, IAEA, INDC(NDS)-0833, 2021). A site's number counts its element's sites in the structure's order.", "At Ir1 the calculation gives a contact hyperfine field of +31.7 T, counted as positive along the crystal's net spin moment.", "At Ir2 the calculation gives a contact hyperfine field of +33.4 T, counted as positive along the crystal's net spin moment.", "At Ir3 the calculation gives a contact hyperfine field of −2.3 T, counted as positive along the crystal's net spin moment.", "By Löwdin's projections in the DFT code, Ir1's d orbitals hold 8.22 electrons, and dxy + dx²−y² − (dxz + dyz)/2 − dz² is −0.14, with z along the axis of Vzz; Ir2's d orbitals hold 8.21 electrons, and dxy + dx²−y² − (dxz + dyz)/2 − dz² is −0.14, with z along the axis of Vzz; Ir3's d orbitals hold 8.27 electrons, and dxy + dx²−y² − (dxz + dyz)/2 − dz² is −0.06, with z along the axis of Vzz. These counts move charge from anions to cations, so they compare only between sites with like neighbours, and to about 0.03 electron. A positive imbalance makes Vzz more positive, but uneven p orbitals, which aren't counted, often outweigh it.", "The isomer shift is against Ir metal, from the density at the nucleus by a straight line that is fitted to the measured shifts of 7 sites. So few sites make the known error itself unsure, and five of them are complex ions, which we calculated in salts of our own choice.", "The remaining notes are on the crystal's structure and ground state.", "The magnetic order is undecided, since the lowest states are too close to rank with confidence."]}, "run_times": {"this_property": ["r²SCAN single point with electric field gradients (10 atoms, 1,800 k-points, spin-polarised): 2.3 min on 16 vCPUs (Intel Xeon).", "r²SCAN single point with electric field gradients on a coarser k-mesh as a check (10 atoms, 784 k-points, spin-polarised): 6.9 min on 4 vCPUs (Intel Xeon).", "r²SCAN single point (10 atoms, 512 k-points, spin-polarised): 54 s on 16 vCPUs (Intel Xeon).", "Together these used 79 vCPU-minutes."]}}